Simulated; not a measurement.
{"formula": "Zr2TiN3", "space_group": "I4/mmm", "property": "orbital make-up of the electronic states", "method": {"name": "r²SCAN, with Löwdin's projections of the states", "program": "our DFT code", "known_error": "In our tests on 61 crystals, our DFT code and VASP agreed within 0.05 eV on a centre and 1 point on a share nine times in ten, but another choice of orbitals often changes a share by 10 to 60% of itself, and typically moves a centre by 0.1 eV, or by 0.3 for an early metal's d and 0.7 for a metal's p."}, "notes": ["Our DFT code projects the states on free atoms' orbitals, made orthogonal by Löwdin's method, and our own script averages over energy, so counts and shares are approximate.", "A shell's centre is the mean energy of the middle 80% of its filled states, over all its element's atoms, and its marks are the means around their 10% and 90% points. Its count includes its share of the bonds, so a formally empty shell has one too.", "What a shell has below the lowest energy that is counted, as in the 2s bands of N, O and F, is left out, so its count can be short.", "Energies are from the Fermi level, and states are counted down to −12 eV. A shell may have gaps between its marks, so its centre is a mean and needn't be a level. Weight in a distant band can pull a mark far out, and the centre too.", "Densities of states are of both spins, and are converged to about 5%, except beside narrow peaks and in dips. Those at the Fermi level are averaged over about 0.1 eV, so beside a steep edge they take in its tail.", "The rest of the states lies in shells that aren't named, such as most elements' outer s, or in no orbital, as between the atoms. Most metals' empty p shells aren't projected on, so their neighbours' counts and shares take in part of that weight."], "structure": {"cell": {"a": 3.178, "c": 13.478}, "sites": [["Zr", "4e", 0, 0, 0.3395], ["Ti", "2a", 0, 0, 0], ["N", "2b", 0, 0, 0.5], ["N", "4e", 0, 0, 0.1645]], "relaxed_in": "r²SCAN", "starting_structure": "a calculated one from the Alexandria database"}, "values": {"filled_shells": {"Zr 4d": {"electrons_per_atom": 2.4, "centre_eV": -4.6, "lower_mark_eV": -6.9, "upper_mark_eV": -0.7}, "Ti 3d": {"electrons_per_atom": 2.5, "centre_eV": -3.23, "lower_mark_eV": -6.1, "upper_mark_eV": -0.3}, "N 2p": {"electrons_per_atom": 4.2, "centre_eV": -5.32, "lower_mark_eV": -6.8, "upper_mark_eV": -3.7}}, "states_at_the_fermi_level_per_eV_per_atom": 0.38, "mean_states_per_eV_per_atom_in_ranges_from_the_fermi_level": {"−1.5 to 0 eV": 0.25, "−0.3 to 0 eV": 0.34, "0 to 0.3 eV": 0.4, "0 to 1.5 eV": 0.54}, "shares_at_the_fermi_level_percent": {"Ti 3d": 47, "Zr 4d": 36, "N 2p": 14, "the rest": 3}, "states_at_the_fermi_level_per_eV_per_atom_of_its_element": {"Zr 4d": 0.41, "Ti 3d": 1.05, "N 2p": 0.11}}, "ground_state": {"method": "r²SCAN", "program": "our DFT code", "energy_above_hull_meV_per_atom": 64, "magnetic_order": "none"}, "notes_on_the_results": {"notes": ["Within 1.5 eV of the Fermi level the density of states, per eV and atom and averaged over about 0.1 eV, is highest (0.73) at +1.00 eV. Within 1.5 eV of the Fermi level it is lowest (0.15) at the lower end of that range."]}, "run_times": {"this_property": ["Our DFT code, r²SCAN single point with density of states (6 atoms, 11×11×11 k-mesh, 21×21×21 k-mesh for the density of states): 11 s on 16 vCPUs (AMD EPYC)."]}}